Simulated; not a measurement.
{"formula": "C8H7O9Tb", "space_group": "P-1", "property": "band gap under pressure", "method": {"name": "r²SCAN+rVV10, from cells of slightly less and more volume with the shape and atoms relaxed, at 0 K", "program": "our DFT code", "known_error": "In our tests of r²SCAN on nine mostly stiff crystals without moments, the gap's dE/d ln V was on average 1.0 eV from the measured one and its dE/dP 7 meV per GPa, though a soft crystal's error per GPa can be many times that; none of those tests used our PAW files with 4f in the core."}, "notes": ["With 4f held in the core, the band edges are those of the other electrons, and the real crystal may have a 4f level between them.", "The remaining notes are on the crystal's structure and ground state.", "Tb is calculated as trivalent, with its 4f electrons held in the core, so their moment and levels are left out. Its PAW file is pslibrary's, regenerated with an added f projector that was set by agreement with VASP.", "Tb's filled 4f level can really lie above the anions' bands, and narrow the gap greatly.", "The gap in r²SCAN+rVV10 is usually too narrow, unless a real 4f level lies inside it."], "values": {"gap_slope_with_pressure_meV_per_GPa": -40.1, "gap_slope_with_log_volume_eV": 1.59, "least_direct_gap_slope_with_log_volume_eV": 1.76, "hydrostatic_bulk_modulus_GPa": 39.5}, "structure": {"cell": {"a": 6.96, "b": 7.861, "c": 9.117, "alpha": 68.09, "beta": 86.18, "gamma": 83.62}, "sites": [["Tb", "2i", 0.2426, 0.0097, 0.3667], ["H", "2i", 0.0481, 0.6767, 0.2424], ["H", "2i", 0.2366, 0.7005, 0.0349], ["H", "2i", 0.2553, 0.4669, 0.8983], ["H", "2i", 0.3278, 0.0824, 0.8646], ["H", "2i", 0.3628, 0.4377, 0.581], ["H", "2i", 0.4165, 0.3533, 0.1753], ["H", "2i", 0.5703, 0.2254, 0.2878], ["C", "2i", 0.035, 0.2014, 1.0016], ["C", "2i", 0.0805, 0.2912, 0.828], ["C", "2i", 0.1162, 0.6499, 0.6915], ["C", "2i", 0.202, 0.4591, 0.7909], ["C", "2i", 0.2291, 0.1196, 0.6408], ["C", "2i", 0.2533, 0.1928, 0.7672], ["C", "2i", 0.3605, 0.3704, 0.7098], ["C", "2i", 0.4365, 0.6662, 0.2326], ["O", "2i", 0.0601, 0.3048, 0.2949], ["O", "2i", 0.0677, 0.0841, 0.6105], ["O", "2i", 0.1405, 0.777, 0.9458], ["O", "2i", 0.165, 0.1141, 0.0931], ["O", "2i", 0.2384, 0.7524, 0.601], ["O", "2i", 0.3236, 0.7754, 0.2766], ["O", "2i", 0.38, 0.0982, 0.5609], ["O", "2i", 0.3903, 0.5942, 0.1389], ["O", "2i", 0.4632, 0.2231, 0.2242]], "relaxed_in": "r²SCAN+rVV10", "starting_structure": "a measured one from the Crystallography Open Database"}, "ground_state": {"method": "r²SCAN+rVV10", "program": "our DFT code", "energy_above_hull_meV_per_atom": 125, "band_gap_eV": 4.82, "magnetic_order_without_4f_moments": "none"}, "notes_on_the_results": {"notes": ["With 2% less and more volume (steps of 0.02 in ln V), and the shape and atoms relaxed, the pressure changes by +0.84 and −0.74 GPa, which is a bulk modulus of 39.5 GPa. Each 1% of volume changes a by 0.41%, b by 0.30% and c by 0.27%, and the angles too.", "The r²SCAN+rVV10 gap changes by −30 meV when squeezed and by +33 meV when stretched, so dE/d ln V is 1.59 eV and dE/dP is −40.1 meV per GPa.", "The least direct gap changes by −34 meV when squeezed and by +36 meV when stretched, so its dE/d ln V is 1.76 eV and its dE/dP is −44.5 meV per GPa."]}, "run_times": {"this_property": ["Our DFT code, r²SCAN+rVV10 relaxation in a fixed cell, 11 runs (50 atoms, 96 k-points): from 45 s (5 steps) to 2.1 min (9 steps) on 16 vCPUs (AMD EPYC), summing to 16 min.", "Our DFT code, r²SCAN+rVV10 single point with band energies, 3 runs (50 atoms, 24 k-points, bands at 53 k-points): 15 to 19 s each on 16 vCPUs (AMD EPYC), summing to 53 s.", "Together these used 4.5 vCPU-hours."]}}